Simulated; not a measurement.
{"property": "migration barrier, by several methods", "host": "ZrO2", "host_structure": "monoclinic", "defect": "interstitial Ta", "charge": 5, "unpaired_electrons": 0, "definition": "The highest point of the lowest path that was found on which the guest can travel without end in at least one direction, counted from the defect's lowest form (a form is a relaxed local minimum), at a fixed charge and spin. As for diffusion in equilibrium, the path needn't pass through that form, though a guest that starts there has to get out of it first. The guest may take a host atom's site while that atom stays beside it (within 3.3 Å for the lowest form, unless the path has a lower one, and about 4.7 Å on the way, or 0.3 Å more in the larger cell). It leaves out the energy to form the defect, and any trapping at others. That path is r²SCAN's, for travel along [1 0 1]. A rough first look in r²SCAN tried the charges +5, +4, +3 and +2. This one was taken as the lowest of those over part of the gap. It needn't be the stable one at a given Fermi level.", "in_every_method": "The structures are r²SCAN's, in fixed supercells on the host's r²SCAN lattice, and the other methods' values are at those. A method shares the doubts of those that it builds on. There is no zero-point, thermal or spin–orbit term, and the two functionals have no added dispersion term. The values are for supercells with no spin polarisation, and a state with opposite moments on two parts of the defect can be lower. A charged cell has a uniform background, and no correction, which would nearly cancel in a barrier.", "check_against_measurements": "The only measured barriers of interstitials in oxides were of H, Li and He in TiO₂, SnO₂ and In₂O₃. The methods agreed far better with each other than with those. The search can miss a lower form or path, which no later method would mend, and a measured barrier can include trapping or be along a harder direction.", "methods": [{"method": "r²SCAN", "program": "dft", "how": "Plane-wave PAW DFT, on the host's r²SCAN lattice, with the supercell fixed and all atoms free. Forms were relaxed from many starts and joined by climbing-image elastic bands, in r²SCAN at 420 eV, in 96 sites with one mean-value k-point. The search then went on from its low forms and hops in 240 sites with the Γ point. In all it took 229 relaxations and 181 bands in r²SCAN. r²SCAN's barrier is from single points on the deciding structures, at 520 eV with one mean-value k-point. Those runs were made earlier, and aren't among the times below.", "known_error": "It missed 5 measured barriers in oxides by 0.42 eV on average (at worst 1.16 too low).", "doubts": ["Some of these results are doubtful; see the notes after them."], "barrier_eV": 2.09, "notes_on_the_results": {"doubts": ["The lowest form's or the saddle's largest moves, in the smaller cell and then in HSE06, add up to over 0.8 Å, so HSE06's value is less sure. That was in the earlier runs, in which HSE06 also relaxed the structures."]}}, {"method": "HSE06", "program": "dft", "how": "r²SCAN's value, plus the change from r²SCAN to HSE06 in self-consistent single points, in 96 sites at 520 eV with one mean-value k-point.", "known_error": "It missed 5 measured barriers in oxides by 0.44 eV on average (at worst 1.17 too low).", "doubts": ["Some of these results are doubtful; see the notes after them."], "barrier_eV": 1.97, "notes_on_the_results": {"doubts": ["In earlier runs, with structures that HSE06 relaxed itself, its barrier was 2.10 eV, so r²SCAN's may not suit this or the later methods."]}}, {"method": "RPA+ on r²SCAN's orbitals", "program": "dft", "how": "r²SCAN's value, plus the change from r²SCAN to exact exchange with random-phase correlation and a local short-range correction, evaluated once on r²SCAN's orbitals. That is for the whole cell of 96 sites at 500 eV, without the cores' correlation, at the one k-point (½, ½, 0).", "known_error": "It missed 5 measured barriers in oxides by 0.47 eV on average (at worst 1.16 too low). Another k-point moved its change by up to 0.24 eV in a test with a small gap, and by 0.03 or less in four others.", "barrier_eV": 2.22, "each_run_with_its_scf": ["31.6 minutes on 32 vCPUs, with 25 GiB", "28.2 minutes on 32 vCPUs, with 25 GiB"]}, {"method": "RPA+ on HSE06's orbitals", "program": "dft", "how": "HSE06's value, plus the change from HSE06 to exact exchange with random-phase correlation and a local short-range correction, evaluated once on HSE06's orbitals. That is for the whole cell of 96 sites at 500 eV, without the cores' correlation, at the one k-point (½, ½, 0).", "known_error": "It missed 5 measured barriers in oxides by 0.47 eV on average (at worst 1.16 too low). Other k-points moved its change by up to 0.05 eV in five hops in Si and Ge.", "barrier_eV": 2.23, "each_run_with_its_scf": ["37.0 minutes on 32 vCPUs, with 38 GiB", "35.2 minutes on 32 vCPUs, with 38 GiB"]}, {"method": "CCSD(T) embedded in RPA+", "program": "dft", "how": "The value in RPA+ on HSE06's orbitals, plus the change when coupled cluster with singles, doubles and perturbative triples replaces it for a region around the defect, in the same cell and at the same k-point. It keeps about 8 to 11 virtual natural orbitals for each occupied one, with an MP2 correction for more. The rest of the crystal stays in RPA+.", "known_error": "It missed 5 measured barriers in oxides by 0.46 eV on average (at worst 1.13 too low). A larger region or more virtual orbitals moved it by up to 0.03 eV in five simple closed-shell hops.", "why_null": "It wasn't run, since a region of whole shells, with all the nearest neighbours of the atoms that change, would have over about 48 occupied orbitals, the limit that was set for these machines' memory.", "barrier_eV": null}], "structures": {"about": "r²SCAN's places in the smaller cell, in Å, of the atoms near the change, at the minimum and then at the saddle, where like atoms are paired by nearness. The saddle needn't lie beside the minimum, so the arrows needn't show a single hop, and an atom's periodic image may be nearer to the guest than the place that is shown.", "unit_cell_ang": [[5.154, 0.0, 0.0], [0.0, 5.226, 0.0], [-0.872, 0.0, 5.259]], "supercell_ang": [[-1.744, 0.0, 10.518], [9.436, 0.0, 5.259], [-0.872, 10.451, 5.259]], "atoms": ["Ta 0.00 0.00 0.00 → -0.79 0.27 1.99", "Zr -2.95 -0.02 -1.31 → 0.56 0.15 -1.13", "Zr -2.81 0.42 2.15 → -3.66 0.10 3.40", "O -1.23 1.56 1.14 → -1.07 1.84 1.01", "O -1.80 -0.94 0.50 → -1.29 -0.80 0.54", "O 1.53 1.07 0.26 → 1.58 1.00 0.36", "O 0.95 -1.44 -0.77 → 1.06 -1.73 -0.76", "O 0.50 -0.65 1.82 → 0.72 -0.89 2.13", "O -4.58 -0.69 1.86 → -4.64 -0.67 1.87", "O -3.97 1.95 2.81 → -3.98 1.98 2.87", "O -4.15 -1.51 -0.74 → -3.98 -1.48 -0.77", "O -3.63 1.09 0.22 → -3.61 1.18 0.09", "O -0.90 1.21 -1.36 → -0.89 1.49 -1.63", "O -2.08 -1.13 3.37 → -1.92 -1.04 3.06", "O -1.39 -1.20 -2.01 → -1.14 -1.12 -2.04", "O -3.08 1.77 -2.35 → -3.14 1.94 -2.56", "O -4.98 -1.53 4.54 → -4.87 -1.38 4.34", "O -3.67 -0.62 -3.26 → -3.67 -0.71 -3.49", "O -1.65 1.44 3.74 → -1.69 1.28 3.69", "O -4.44 1.10 5.37 → -4.40 0.99 5.24", "O 1.99 1.92 -2.35 → 1.82 1.63 -2.14", "O 1.18 1.91 2.87 → 0.78 1.56 2.88", "O 1.41 -0.63 -3.42 → 1.34 -0.61 -3.17", "Zr -1.66 0.37 -3.65 → -1.97 0.40 -3.25", "O -2.48 -1.13 5.94 → -2.63 -1.04 5.77", "Zr -0.50 -2.32 2.59 → -0.43 -2.58 2.68", "Zr -2.34 -2.83 -0.50 → -2.24 -2.49 -0.55", "Zr -2.30 2.76 -0.43 → -2.41 2.58 -0.54", "Zr -0.53 3.02 2.56 → -0.62 3.21 2.56", "Zr -5.59 -0.02 0.13 → -5.17 0.04 -0.05", "Zr -3.19 2.70 4.67 → -3.23 2.75 4.80", "Zr 0.33 -2.24 -2.77 → 0.39 -2.45 -2.74", "Zr 2.37 0.40 2.23 → 2.42 0.35 2.23", "Zr -3.25 -2.69 4.69 → -3.30 -2.79 4.79", "Zr -6.23 -0.02 5.20 → -6.31 -0.04 5.27", "Zr -4.92 -2.27 -2.69 → -4.83 -2.24 -2.63"]}, "run_times": ["r²SCAN single point, in the DFT code, 2 runs (97 atoms): 13 to 15 s each on 16 vCPUs (AMD EPYC).", "HSE06 single point, in the DFT code, 2 runs (97 atoms): 60 to 66 s each on 16 vCPUs (AMD EPYC).", "RPA+ single point on r²SCAN's orbitals, in the DFT code, 2 runs (97 atoms): 1,696 to 1,900 s each on 32 vCPUs (AMD EPYC).", "RPA+ single point on HSE06's orbitals, in the DFT code, 2 runs (97 atoms): 2,112 to 2,223 s each on 32 vCPUs (AMD EPYC)."]}